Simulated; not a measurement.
{"material": "amorphous Zn₅₀Hf₂₅Mg₂₅ oxide", "nominal_atomic_percent": {"Hf": 11.11, "Mg": 11.11, "O": 55.56, "Zn": 22.22}, "how_its_cells_were_made": "The learned potential PET-MAD-S 1.6 cooled 6 melts of about 99 atoms (starting temperature 3700 to 4200 K) at 82 to 270 K/ps, with its pressure corrected to DFT's, to 45% of their starting temperature, and then to 300 K in a few ps. VASP, in r²SCAN+rVV10 without spin, then relaxed each glass's atoms and volume at 0 K. Springs kept the hot anions from pairing. So fast a quench leaves more disorder than a real glass has, and the composition may really crystallise or unmix.", "cell": "Number 4 of 6. One cell's values scatter about the glass's.", "atoms_in_the_cell": {"Hf": 11, "Mg": 11, "O": 55, "Zn": 22}, "structure": {"method": "A learned potential's quench, last relaxed in r²SCAN+rVV10 by our DFT code.", "cubic_cell_side_angstrom": 10.636, "positions_angstrom": {"Hf": [[4.16, 7.49, 6.55], [0.72, 8.47, 6.2], [10.17, 0.17, 3.93], [8.33, 5.42, 6.5], [3.99, 2.78, 6.18], [1.42, 5.4, 5.74], [7.17, 8.3, 0.72], [5.48, 3.86, 1.3], [1.84, 7.58, 0.71], [5.78, 0.64, 8.29], [7.69, 1.49, 5.63]], "Mg": [[6.59, 6.24, 8.97], [7.31, 9.8, 3.26], [2.27, 4.07, 0.48], [4.66, 8.7, 9.47], [7.79, 1.8, 1.85], [9.79, 0.1, 7.67], [9.68, 7.28, 3.35], [4.76, 1.47, 3.48], [1.95, 1.46, 1.58], [2.82, 9.56, 3.48], [8.56, 3.18, 9.27]], "O": [[9.9, 2.06, 8.28], [5.14, 6.36, 5.32], [6.39, 0.38, 4.44], [3.69, 8.8, 5.09], [4.35, 0.09, 9.66], [5.33, 5.47, 2.52], [1.04, 3.19, 1.66], [7.45, 4.52, 8.13], [2.87, 5.89, 0.65], [9.81, 0.94, 5.82], [8.67, 1.63, 3.62], [9.84, 4.85, 2.79], [2.97, 8.15, 2.23], [2.71, 8.6, 9.94], [9.82, 10.1, 9.76], [9.68, 4.55, 10.15], [1.34, 10.02, 7.56], [3.73, 2.92, 0.94], [8.13, 7.32, 9.83], [5.11, 9.37, 7.32], [8.05, 6.12, 4.53], [3.73, 0.96, 5.24], [7.97, 10.14, 1.41], [4.37, 2.39, 8.27], [8.28, 6.94, 1.8], [2.14, 4.37, 9.19], [2.14, 7.15, 6.8], [9.07, 9.23, 3.92], [4.67, 3.24, 4.32], [3.18, 4.64, 6.38], [7.67, 0.12, 7.2], [5.98, 1.98, 6.58], [0.11, 8.02, 1.72], [5.87, 1.79, 1.82], [6.92, 1.89, 9.38], [0.51, 3.66, 5.03], [0.22, 7.0, 4.96], [3.43, 0.48, 2.4], [2.06, 2.18, 6.9], [8.2, 3.49, 5.67], [1.82, 1.3, 10.18], [2.32, 5.53, 3.94], [0.38, 6.93, 9.87], [5.5, 4.75, 10.12], [7.51, 3.79, 1.64], [6.2, 8.34, 2.75], [1.18, 9.88, 4.75], [9.67, 8.71, 7.23], [7.31, 7.01, 7.18], [6.77, 9.61, 9.47], [4.68, 6.88, 8.43], [0.41, 0.36, 2.17], [10.28, 5.32, 7.09], [5.45, 7.59, 0.24], [9.07, 1.95, 0.37]], "Zn": [[10.04, 9.71, 1.11], [3.68, 5.64, 9.46], [7.79, 5.29, 2.74], [0.41, 5.21, 8.9], [9.44, 6.28, 0.37], [2.32, 10.3, 9.23], [9.82, 8.19, 9.09], [4.45, 0.95, 0.74], [0.14, 2.6, 6.65], [8.02, 0.36, 10.16], [10.6, 1.41, 10.01], [4.55, 7.18, 1.93], [9.79, 3.61, 1.21], [2.5, 2.52, 8.8], [1.14, 4.39, 3.1], [9.38, 3.51, 4.13], [5.88, 3.5, 8.66], [6.41, 7.08, 4.15], [5.03, 10.12, 5.48], [4.2, 5.08, 4.14], [2.18, 0.38, 6.16], [7.48, 8.82, 7.6]]}}, "density": {"method": "The volume that VASP's r²SCAN+rVV10 gave after the learned potential's quench.", "known_error": "It was 4% from the measured density (root mean square) in 45 oxide glasses and dense films.", "g_per_cm3": 6.28}, "thermal_conductivity": {"method": "Calculated by the harmonic theory of Allen and Feldman, in r²SCAN+rVV10 without spin, by our plane-wave PAW DFT code. That relaxed the cell's atoms again at its volume, to 0.003 eV/Å, and found its force constants by perturbation theory, at 500 eV and Γ. They were interpolated to 4×4×4 wavevectors, with the long-ranged forces of the Born charges. A mode's diffusivity sums its couplings to the others by the heat flux, and we gave that sum's delta function a Gaussian's standard deviation of 1.1 meV, which is four spacings of the lower half of the modes. The modes have Bose–Einstein statistics, and the structure is frozen at every temperature. Anharmonicity, the long free paths of sound waves, any electrons' heat and a film's interfaces are left out.", "known_error": "It usually reads low, and it failed its check on films. For about 55 bulk oxide glasses at room temperature, it gave a median 0.8 of the measured value, and 0.65 to 1.1 for eight in ten. About a quarter of those were measured as diffusivities, which we multiplied by our own heat capacities. For 19 oxide and nitride films the median was 0.8 too, but that range was 0.5 to 1.6, and it predicted the changes between one laboratory's films no better than assuming none. In–Zn and In–Ga–Zn oxides read 0.45 to 0.75, and no oxide of Hf or Zr could be checked. Other temperatures are nearly unchecked, and the cold values can be much lower still, as Si₃N₄'s was at 100 K.", "at_300_k_w_per_m_k": 0.76, "along_x_y_and_z_at_300_k_w_per_m_k": [0.748, 0.772, 0.76], "by_temperature_w_per_m_k": {"100 K": 0.397, "150 K": 0.537, "200 K": 0.639, "250 K": 0.71, "300 K": 0.76, "400 K": 0.821, "500 K": 0.854, "600 K": 0.874}}, "dielectric_response": {"method": "Perturbation theory in r²SCAN+rVV10 by our DFT code, on a shifted 2×2×2 mesh, with the ions' part from the harmonic modes at Γ. One soft mode can dominate that part in a cell.", "known_error": "These weren't themselves checked against measurements. In 356 oxide cells both constants were a median 2% above those of a method in VASP, whose static constant erred by about 25% against measured oxides. That one was 1.6 to 1.8 times too high for five of nine films with much La or Zr, and only 0.4 to 0.6 of the four highest measured constants, those of Nb₂O₅, SrTa₂O₆, LaLuO₃ and a bismuth borate.", "electronic_dielectric_constant": 3.8, "static_dielectric_constant": 13.2, "mean_born_charges_e": {"Hf": 4.52, "Mg": 2.09, "O": -2.14, "Zn": 2.06}}, "notes_on_the_results": {"remarks": ["1 of the 6 melts showed Bragg peaks at first, and ended amorphous only when cooled again, faster."]}, "run_times": ["r²SCAN+rVV10 relaxation, perturbation theory with a field and Allen–Feldman sums in our DFT code (99 atoms): 631 s on 16 vCPUs (AMD EPYC)."]}